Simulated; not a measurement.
{"material": "HfO2 with Ce on 6.25% of the cation sites, with the dopants in quasi-random arrangement 3, stress-free", "series": ["HfO2 with 2 Ce on cation sites, in a cell of 32 formula units, stress-free: the dopants' arrangement changes", "HfO2 with 2 X on cation sites, in a cell of 32 formula units, with the dopants in quasi-random arrangement 3, stress-free: the element X changes", "HfO2 with n Ce on cation sites, in a cell of 32 formula units, with the dopants in quasi-random arrangement 3, stress-free: the number n changes"], "method": "Plane-wave PAW DFT in our DFT code, with static nuclei, in a neutral periodic cell of 32 formula units, Hf30Ce2O64. Structures were searched with the learned potential PET-MAD, which also proposed the steps, and relaxed on r²SCAN+rVV10's forces at the k-point (¼, ¼, ¼). Values in r²SCAN, PBEsol and LDA are each relaxed again in that functional, on its own lattice, and HSE06's are single points on the r²SCAN+rVV10 structures. Energies, gaps and charges are taken on four k-points that include Γ, after a search for lower electronic states, which also tries spin in the main method, and in the others if the gap is narrow. A gap is between the last filled and the first empty level there, a defect's included. The smooth cutoff is centred at 570 eV, or 510 eV in HSE06. The cell's edges are free and its angles held. The polar phase's long axis is a, its polar and spacer layers alternate along b, and its polar axis is c. Space groups are those of the pure oxides. The starting state was tested for a plateau by relaxing its atoms further, towards 0.001 eV/Å, and then its cell if they moved, and any fall of over 0.5 meV per formula unit was kept. The reversed states and any minimum on a route weren't tested so. The cations are in one fixed quasi-random arrangement. Coordinations are Hoppe's effective ones, with their weighted bond lengths. The dopants' and vacancies' sites aren't searched again in the reversed state, so it can differ in energy. Uniform reversal is a climbing elastic band on which the rows of anions along c are held in step, as is the ions' net shift along a and b. The atoms are otherwise free. A barrier is its top over the starting state. That top wasn't tested for a second unstable direction, so a lower way may lie beside it. The polarisation is half the charge that a reversal moves along c, by Berry phases. Those phases, and the images' and the reversed state's energies, are at (¼, ¼, ¼). The steepest slope is the field along c at which the band's own path would run downhill throughout. Nothing is relaxed in a field, so it only estimates the intrinsic coercive field. Real films switch by nuclei and moving walls, at lower fields. The free path holds no atoms, and its barrier depends on the cell's size. It was searched with PET-MAD, on which its way between the saddles rests. The other methods have only the saddle that is highest in the main one.", "known_errors": ["The checks against measurements give mean differences, for r²SCAN+rVV10 unless another method is named. Our marks were set beforehand. A value's is in brackets, and changes between compositions or stresses have to be within 50% of their size, with 80% going the right way.", "The polarisation by the tetragonal route, against spontaneous ones inferred from Y-doped HfO2 films: 12% off on 3 values (mark 20%). This met our marks.", "That polarisation, against √3 times the remanent one of (111) HfO2 films with Ce, Y or Zr: 2.1 times as large on 5 values (mark 20%); the changes are 46% off; 2 of 2 go the right way. This missed our marks. A remanent value counts only the part of a film that is polar and switches.", "The steepest slope of a uniform reversal's energy against its polarisation, on the route where it's least, against the coercive fields along c of (111) HfO2 films with Ce, Y or Zr: 7.7 times as large on 5 values (mark 50%). This missed our marks. Films switch by nuclei and moving walls.", "Barriers have no measured values. Other dopants weren't checked, nor the effects of vacancies or strain.", "VASP's r²SCAN+rVV10 differs by 4% on 22 barriers (of 74 meV per formula unit on average).", "In undoped crystals, on 24 barriers (of 106 meV per formula unit on average), the differences from the RPA are 5% for r²SCAN+rVV10, 7% for r²SCAN, 5% for PBEsol, 9% for LDA and 12% for HSE06.", "The free path is searched twice, the second time harder, and the lower sound one is kept. ", "Our DFT code warns that the Berry phases' mesh is coarse, but 2×2×4 k-points changed 15 polarisations by 0.3% at most.", "Another quasi-random arrangement of the dopants changed 48 uniform barriers by 11% on average, and 37 meV per formula unit at most."], "starting_state": {"r²SCAN+rVV10": {"a_b_c_A": [5.251, 5.047, 5.072], "volume_per_cation_site_A3": 33.61, "by_element": {"Ce": {"coordination": 6.7, "bond_A": 2.26, "bader_charge_e": 2.41}, "Hf": {"coordination": 6.8, "bond_A": 2.134, "bader_charge_e": 2.73}, "O": {"coordination": 3.4, "bond_A": 2.138, "bader_charge_e": -1.36}}, "mean_anion_shifts_from_fluorite_A": {"tetragonal_along_a": 0.348, "polar_along_c": 0.28, "antipolar_along_c": 0.281}}, "gap_eV": {"r²SCAN+rVV10": 2.39, "HSE06": 4.02}}, "uniform_reversal": {"by the tetragonal structure": {"motion": "The threefold oxygens go back through their fluorite sites, and the same layers end polar.", "barrier_meV_per_formula_unit": {"r²SCAN+rVV10": 71.3, "r²SCAN": 71.1, "PBEsol": 64.8, "LDA": 62.1, "HSE06": 66.6}, "polarisation_uC_per_cm2": {"r²SCAN+rVV10": 51.7, "r²SCAN": 49.6, "PBEsol": 51.8, "LDA": 54.1}, "steepest_slope_as_a_field_there_and_back_MV_per_cm": {"r²SCAN+rVV10": [17.2, 17.2], "r²SCAN": [16.9, 17.0], "PBEsol": [15.9, 15.9], "LDA": [16.3, 16.3]}, "reversed_state's_energy_meV_per_formula_unit": {"r²SCAN+rVV10": 0.0, "r²SCAN": 0.0, "PBEsol": 0.0, "LDA": 0.0}, "r²SCAN+rVV10": {"tetragonal_minimum": "yes", "anions'_mean_travel_against_the_cations_A": 0.56, "effective_charge_of_an_anion_over_that_travel_e": -1.94, "images": {"charge_switched_uC_per_cm2": [0.0, 6.9, 13.4, 20.2, 27.6, 33.6, 51.8, 69.9, 75.9, 83.2, 90.0, 96.5, 103.4], "energy_meV_per_formula_unit": [0.0, 8.5, 29.1, 52.7, 68.1, 71.3, 66.7, 71.3, 68.0, 52.6, 29.2, 8.5, 0.0], "largest_force_left_eV_per_A": 0.03}}, "top": {"r²SCAN+rVV10": {"a_b_c_A": [5.213, 5.075, 5.078], "volume_per_cation_site_A3": 33.59, "by_element": {"Ce": {"coordination": 7.4, "bond_A": 2.286, "bader_charge_e": 2.42}, "Hf": {"coordination": 6.4, "bond_A": 2.13, "bader_charge_e": 2.74}, "O": {"coordination": 3.2, "bond_A": 2.138, "bader_charge_e": -1.36}}, "mean_anion_shifts_from_fluorite_A": {"tetragonal_along_a": 0.28, "polar_along_c": -0.089, "antipolar_along_c": -0.055}}, "gap_eV": {"r²SCAN+rVV10": 2.63, "HSE06": 4.18}}}, "with the layers changing roles": {"motion": "The spacer layers turn polar as the polar ones turn into spacers. Halfway is the Pbcn structure, or the tetragonal one where the antipolar shift vanishes.", "barrier_meV_per_formula_unit": {"r²SCAN+rVV10": 87.2, "r²SCAN": 60.3, "PBEsol": 85.1, "LDA": 128.4, "HSE06": 46.6}, "HSE06_along_the_band": {"about": "The r²SCAN+rVV10 top is image 4, where the start is 0. HSE06 was run on each inner image whose r²SCAN+rVV10 energy over the start is positive and exceeds 80% of HSE06's at that top, and its highest counts as its top. Its own path wasn't relaxed.", "energy_by_image_meV_per_formula_unit": {"2": 32.4, "3": 46.6, "4": 42.6, "5": 18.4, "6": 0.6, "7": 17.5, "8": 41.2, "9": 45.1, "10": 31.4}}, "another_way": "In r²SCAN+rVV10 this band keeps an antipolar shift halfway, as the Pbcn structure does. A second band to the same state, begun by the tetragonal structure, has a barrier of 72.0 meV per formula unit. So this route's other values aren't for the lowest way to that state.", "polarisation_uC_per_cm2": {"r²SCAN+rVV10": 51.7, "r²SCAN": 49.6, "PBEsol": 51.8, "LDA": 54.1}, "steepest_slope_as_a_field_there_and_back_MV_per_cm": {"r²SCAN+rVV10": [16.7, 16.3], "r²SCAN": [14.2, 15.3], "PBEsol": [16.1, 15.9], "LDA": [21.3, 20.6]}, "reversed_state's_energy_meV_per_formula_unit": {"r²SCAN+rVV10": 0.9, "r²SCAN": 0.9, "PBEsol": 0.8, "LDA": 0.9}, "antipolar_shift_near_halfway_A": {"r²SCAN+rVV10": 0.39, "r²SCAN": 0.4, "PBEsol": 0.39, "LDA": 0.37}, "r²SCAN+rVV10": {"anions'_mean_travel_against_the_cations_A": 0.56, "effective_charge_of_an_anion_over_that_travel_e": -1.94, "images": {"charge_switched_uC_per_cm2": [0.0, 10.4, 21.5, 31.0, 38.2, 46.7, 51.6, 56.6, 65.2, 72.9, 82.4, 93.3, 103.4], "energy_meV_per_formula_unit": [0.0, 16.3, 53.8, 80.4, 87.3, 77.5, 69.8, 76.8, 85.6, 77.9, 52.0, 16.2, 0.9], "largest_force_left_eV_per_A": 0.03}}, "top": {"r²SCAN+rVV10": {"a_b_c_A": [5.524, 5.022, 5.145], "volume_per_cation_site_A3": 35.68, "by_element": {"Ce": {"coordination": 6.0, "bond_A": 2.237, "bader_charge_e": 2.43}, "Hf": {"coordination": 5.8, "bond_A": 2.086, "bader_charge_e": 2.74}, "O": {"coordination": 2.9, "bond_A": 2.093, "bader_charge_e": -1.36}}, "mean_anion_shifts_from_fluorite_A": {"tetragonal_along_a": 0.476, "polar_along_c": 0.084, "antipolar_along_c": 0.309}}, "gap_eV": {"r²SCAN+rVV10": 2.57, "HSE06": 4.25}}}, "across the cation planes": {"motion": "The threefold oxygens go on through a plane of cations, by the Pbcm structure. That moves charge the opposite way to the other two routes.", "barrier_meV_per_formula_unit": {"r²SCAN+rVV10": 163.7, "r²SCAN": 177.1, "PBEsol": 166.7, "LDA": 163.6, "HSE06": 194.7}, "polarisation_uC_per_cm2": {"r²SCAN+rVV10": 69.2, "r²SCAN": 70.6, "PBEsol": 69.2, "LDA": 69.0}, "steepest_slope_as_a_field_there_and_back_MV_per_cm": {"r²SCAN+rVV10": [16.5, 16.4], "r²SCAN": [17.3, 17.3], "PBEsol": [16.9, 16.8], "LDA": [17.2, 17.1]}, "reversed_state's_energy_meV_per_formula_unit": {"r²SCAN+rVV10": 0.0, "r²SCAN": 0.0, "PBEsol": 0.0, "LDA": -0.1}, "r²SCAN+rVV10": {"anions'_mean_travel_against_the_cations_A": 0.708, "effective_charge_of_an_anion_over_that_travel_e": -2.05, "images": {"charge_switched_uC_per_cm2": [0.0, 8.0, 18.9, 33.7, 50.9, 69.2, 87.5, 104.7, 119.5, 130.4, 138.4], "energy_meV_per_formula_unit": [0.0, 10.1, 42.1, 93.0, 142.7, 163.6, 142.7, 93.1, 42.1, 10.1, 0.0], "largest_force_left_eV_per_A": 0.03}}, "top": {"r²SCAN+rVV10": {"a_b_c_A": [5.279, 5.005, 4.965], "volume_per_cation_site_A3": 32.8, "by_element": {"Ce": {"coordination": 6.8, "bond_A": 2.273, "bader_charge_e": 2.4}, "Hf": {"coordination": 6.1, "bond_A": 2.113, "bader_charge_e": 2.72}, "O": {"coordination": 3.0, "bond_A": 2.107, "bader_charge_e": -1.35}}, "mean_anion_shifts_from_fluorite_A": {"tetragonal_along_a": 0.369, "polar_along_c": 0.621, "antipolar_along_c": 0.621}}, "gap_eV": {"r²SCAN+rVV10": 2.43, "HSE06": 3.97}}}}, "easiest_uniform_route": {"r²SCAN+rVV10": "by the tetragonal structure or with the layers changing roles (within 2 meV)", "r²SCAN": "with the layers changing roles", "note": "r²SCAN+rVV10 counts the second band with the layers changing roles. The other methods have only the first bands."}, "lowest_free_path_found": {"search": "PET-MAD relaxed 14 paths, towards 3 reversed states. The one that was kept, by its r²SCAN+rVV10 top, began as the route across the cation planes, taken by single rows of oxygen. It has 7 high summits in PET-MAD, of which r²SCAN+rVV10 refined 2. No path began from the second, lower band with the layers changing roles, which might have led to a lower one.", "barrier_meV_per_formula_unit": {"r²SCAN+rVV10": 52.7, "r²SCAN": 57.8, "PBEsol": 52.7, "LDA": 51.4}, "PET-MAD": {"deepest_well_on_the_way_under_both_polar_states_meV_per_formula_unit": 9}, "r²SCAN+rVV10": {"barrier_eV_per_cell": 1.69, "barrier_over_the_lowest_uniform_one": 0.74, "rows_of_oxygen_at_the_top": {"under a fifth of the way": 5, "on their way": 3, "over four fifths of the way": 0}}, "top": {"r²SCAN+rVV10": {"a_b_c_A": [5.243, 5.02, 5.061], "volume_per_cation_site_A3": 33.3, "by_element": {"Ce": {"coordination": 6.5, "bond_A": 2.262, "bader_charge_e": 2.41}, "Hf": {"coordination": 6.7, "bond_A": 2.133, "bader_charge_e": 2.73}, "O": {"coordination": 3.4, "bond_A": 2.134, "bader_charge_e": -1.35}}, "mean_anion_shifts_from_fluorite_A": {"tetragonal_along_a": 0.356, "polar_along_c": 0.457, "antipolar_along_c": 0.458}}, "gap_eV": {"r²SCAN+rVV10": 2.18, "HSE06": 3.78}}}, "changes": {"from": "HfO2 with Ce on 6.25% of the cation sites, stress-free", "the barrier to uniform reversal by the tetragonal structure, in meV per formula unit": {"r²SCAN+rVV10": -1.0, "r²SCAN": -1.0, "PBEsol": -0.9, "LDA": -1.2, "HSE06": -0.8, "methods_agree_on_the_sign": "too close to tell"}, "the barrier to uniform reversal with the layers changing roles, in meV per formula unit": {"r²SCAN+rVV10": 3.0, "PBEsol": 2.9, "LDA": 2.4, "HSE06": 2.4, "methods_agree_on_the_sign": "yes"}, "the barrier to uniform reversal across the cation planes, in meV per formula unit": {"r²SCAN+rVV10": -0.2, "r²SCAN": -0.2, "PBEsol": 2.5, "LDA": 4.6, "HSE06": 0.5, "methods_agree_on_the_sign": "too close to tell"}, "the barrier on the lowest free path found, in meV per formula unit": {"r²SCAN+rVV10": -4.2, "PBEsol": -3.9, "LDA": -4.3, "methods_agree_on_the_sign": "yes"}, "the polarisation that reverses by the tetragonal structure, in μC/cm²": {"r²SCAN+rVV10": 0.0, "r²SCAN": -0.1, "PBEsol": 0.0, "LDA": 0.0, "methods_agree_on_the_sign": "too close to tell"}, "the polarisation that reverses across the cation planes, in μC/cm²": {"r²SCAN+rVV10": 0.0, "r²SCAN": 0.0, "PBEsol": -0.1, "LDA": 0.0, "methods_agree_on_the_sign": "too close to tell"}}, "r²SCAN+rVV10_structure_at_the_top_by_the_tetragonal_structure": {"cell_A": [[10.426, 0.0, 0.0], [0.0, 10.151, 0.0], [0.0, 0.0, 10.156]], "fractional_positions": {"Ce": "0.9992 0.0000 0.0200; 0.2492 0.2500 0.5196", "Hf": "0.9957 0.0020 0.5250; 0.0026 0.2509 0.2729; 0.0032 0.2516 0.7721; 0.9967 0.5011 0.0230; 0.9952 0.5038 0.5220; 0.0022 0.7481 0.2759; 0.0064 0.7449 0.7719; 0.2540 0.9966 0.2714; 0.2585 0.0043 0.7757; 0.2489 0.2521 0.0226; 0.2562 0.5059 0.2732; 0.2554 0.5047 0.7761; 0.2478 0.7476 0.0250; 0.2466 0.7503 0.5241; 0.4973 0.0017 0.0244; 0.4974 0.9982 0.5235; 0.5071 0.2441 0.2750; 0.5067 0.2500 0.7757; 0.4963 0.5007 0.0267; 0.4972 0.5031 0.5267; 0.5071 0.7475 0.2752; 0.5049 0.7481 0.7769; 0.7558 0.0018 0.2773; 0.7517 0.0008 0.7726; 0.7445 0.2469 0.0264; 0.7474 0.2485 0.5253; 0.7548 0.5004 0.2754; 0.7547 0.4999 0.7752; 0.7444 0.7456 0.0239; 0.7456 0.7479 0.5254", "O": "0.1540 0.1216 0.1488; 0.0999 0.1206 0.3926; 0.1426 0.1090 0.6480; 0.1111 0.1324 0.8925; 0.0890 0.3584 0.1270; 0.1469 0.3772 0.3771; 0.0931 0.3708 0.6375; 0.1582 0.3743 0.8863; 0.1506 0.6131 0.1428; 0.1015 0.6255 0.3982; 0.1511 0.6180 0.6466; 0.1028 0.6242 0.8980; 0.1053 0.8586 0.1439; 0.1573 0.8711 0.3895; 0.0891 0.8585 0.6311; 0.1563 0.8699 0.8862; 0.4017 0.1362 0.1406; 0.3617 0.1198 0.3887; 0.4031 0.1273 0.6493; 0.3553 0.1311 0.8958; 0.3422 0.3894 0.1357; 0.4068 0.3802 0.3872; 0.3543 0.3907 0.6446; 0.4079 0.3811 0.8910; 0.3996 0.6346 0.1450; 0.3524 0.6275 0.3971; 0.4014 0.6371 0.6434; 0.3534 0.6312 0.8957; 0.3470 0.8867 0.1332; 0.4069 0.8758 0.3885; 0.3413 0.8873 0.6345; 0.4062 0.8833 0.8855; 0.6477 0.1153 0.1460; 0.6053 0.1161 0.3961; 0.6493 0.1193 0.6450; 0.6032 0.1187 0.8956; 0.5923 0.3621 0.1338; 0.6571 0.3630 0.3832; 0.5969 0.3657 0.6347; 0.6579 0.3647 0.8848; 0.6494 0.6157 0.1456; 0.6028 0.6171 0.3955; 0.6497 0.6180 0.6462; 0.6015 0.6179 0.8966; 0.5937 0.8629 0.1349; 0.6567 0.8646 0.3863; 0.5934 0.8652 0.6376; 0.6548 0.8660 0.8870; 0.8902 0.1357 0.1520; 0.8523 0.1289 0.3997; 0.8987 0.1347 0.6457; 0.8508 0.1326 0.8930; 0.8414 0.3863 0.1335; 0.9039 0.3836 0.3862; 0.8451 0.3863 0.6347; 0.9075 0.3845 0.8838; 0.9011 0.6292 0.1478; 0.8515 0.6302 0.3974; 0.8988 0.6332 0.6453; 0.8512 0.6270 0.8981; 0.8429 0.8773 0.1390; 0.9079 0.8852 0.3823; 0.8392 0.8914 0.6262; 0.8985 0.8771 0.8741"}}, "run_times": ["tighter r²SCAN+rVV10 relaxations of the phases in our DFT code, 5 runs (96 atoms): 75 to 87 s each on 8 vCPUs (AMD EPYC, AMD EPYC 9755, Intel Xeon).", "one route's r²SCAN+rVV10 relaxations and elastic bands in our DFT code, with starts and steps from PET-MAD, 3 runs (96 atoms): 548 to 734 s each on 16 vCPUs (AMD EPYC).", "a search for paths with PET-MAD, and its r²SCAN+rVV10 saddles in our DFT code, 2 runs (96 atoms): 908 to 2,083 s each on 16 vCPUs (Intel Xeon).", "r²SCAN+rVV10 single points in our DFT code, with a search for lower electronic states and Bader charges (96 atoms): 3,149 s on 8 vCPUs (Intel Xeon).", "the phases, bands and saddle relaxed again in r²SCAN, in our DFT code, with steps from PET-MAD (96 atoms): 5,483 s on 8 vCPUs (Intel Xeon).", "tighter r²SCAN relaxations of the phases in our DFT code (96 atoms): 596 s on 8 vCPUs (Intel Xeon).", "r²SCAN single points in our DFT code, with a search for lower electronic states (96 atoms): 1,037 s on 8 vCPUs (Intel Xeon).", "the phases, bands and saddle relaxed again in PBEsol, in our DFT code, with steps from PET-MAD (96 atoms): 1,580 s on 8 vCPUs (Intel Xeon).", "tighter PBEsol relaxations of the phases in our DFT code (96 atoms): 397 s on 8 vCPUs (Intel Xeon).", "PBEsol single points in our DFT code, with a search for lower electronic states (96 atoms): 1,195 s on 8 vCPUs (Intel Xeon).", "the phases, bands and saddle relaxed again in LDA, in our DFT code, with steps from PET-MAD (96 atoms): 1,334 s on 8 vCPUs (Intel Xeon).", "tighter LDA relaxations of the phases in our DFT code (96 atoms): 232 s on 8 vCPUs (Intel Xeon).", "LDA single points in our DFT code, with a search for lower electronic states (96 atoms): 660 s on 8 vCPUs (Intel Xeon).", "HSE06 single points in our DFT code, with a search for lower electronic states (96 atoms): 7,634 s on 16 vCPUs (Intel Xeon).", "r²SCAN+rVV10 single points in our DFT code, with a search for lower electronic states and Berry phases (96 atoms): 1,421 s on 16 vCPUs (AMD EPYC).", "r²SCAN single points in our DFT code, with a search for lower electronic states and Berry phases (96 atoms): 2,002 s on 8 vCPUs (AMD EPYC).", "PBEsol single points in our DFT code, with a search for lower electronic states and Berry phases (96 atoms): 1,554 s on 8 vCPUs (AMD EPYC).", "LDA single points in our DFT code, with a search for lower electronic states and Berry phases (96 atoms): 2,055 s on 8 vCPUs (Intel Xeon).", "one route's r²SCAN+rVV10 relaxations and elastic bands in our DFT code, with starts and steps from PET-MAD (96 atoms): 580 s on 8 vCPUs (AMD EPYC).", "r²SCAN+rVV10 single points in our DFT code, with a search for lower electronic states (96 atoms): 424 s on 8 vCPUs (Intel Xeon).", "HSE06 single points in our DFT code, with a search for lower electronic states (96 atoms): 132 s on one H100."]}